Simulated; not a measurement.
{"formula": "Sc4ZrPd", "space_group": "P4/mmm", "property": "optical response and colour of a metal", "method": {"name": "r²SCAN", "program": "dft", "known_error": "In our tests on 21 metals, its reflectance near 633 nm missed the measured one by 4 percentage points in the median, but by 19 to 28 in copper, TiN and AuAl₂, and in an earlier test by 38 in VN."}, "notes": ["The spectrum is that of independent particles, without local fields or spin–orbit coupling. The free electrons' damping isn't calculated, but taken as 0.1 eV. The transitions between bands are smeared by 0.1 eV, and their lifetimes, which would smooth peaks and dips, are left out.", "A reflectance is a flat surface's at normal incidence, and the colour is that of its mirror reflection in daylight. They and ε are means over polarisations. The film is free-standing and has that mean ε, and the sunlight is AM1.5G. The sphere is far smaller than the wavelength, and a value for a range is a mean over photon energy.", "These are the figures of the magnetic order that is given, and can change much with that order. The plasma energy and colour can be far off if the moments are false.", "The lowest plasmon is taken as the first energy at which ε₁ rises through zero with an ε₂ under 2, or under 5 if that zero is sharp. The strongest peak of energy loss can lie far higher. Over 8 eV ε₁ often grazes zero, so the plasmon can be many eV wide, and another zero could have counted. Its energy hasn't been tested against measurement.", "The remaining notes are on the crystal's structure and ground state.", "r²SCAN can give a metal moments that are too large, or that the real one lacks, and can choose the wrong order."], "caution": "The crystal's structure or ground state is in some doubt; see the notes after the results.", "values": {"unscreened_plasma_energy_of_free_electrons_eV": 3.09, "least_unscreened_plasma_energy_over_polarisations_eV": 1.61, "polarisation_of_plasmon_and_onset": "across c", "lowest_plasmon_eV": 13.5, "interband_onset_eV": null, "reflectance_percent": {"450 nm": 44, "550 nm": 49, "633 nm": 56, "650 nm": 57}, "permittivity_at_633_nm": {"ε1": -4.4, "ε2": 14}, "interband_ε2": {"0.5 eV": 67, "0.75 eV": 65, "1 eV": 33, "1.25 eV": 26, "1.5 eV": 19, "2 eV": 14, "3 eV": 9.7, "5 eV": 7.3}, "plasmonic_quality_−ε1/ε2_at_633_nm": 0.32, "colour_CIELAB": {"L*": 76, "a*": 3, "b*": 6, "C*": 7}, "sunlight_absorbed_by_an_opaque_piece_percent": 41, "daylight_through_a_10_nm_film_percent": 35, "width_of_hyperbolic_range_eV": 0.0, "absorption_of_a_small_sphere_in_water_um2_per_um3": {"400 to 700 nm": 23, "700 to 1350 nm": 6.1}, "mean_interband_ε2_from_800_to_2500_nm": 41}, "structure": {"cell": {"a": 3.341, "c": 11.91}, "sites": [["Sc", "2g", 0, 0, 0.3669], ["Sc", "2h", 0.5, 0.5, 0.1793], ["Zr", "1a", 0, 0, 0], ["Pd", "1d", 0.5, 0.5, 0.5]], "relaxed_in": "r²SCAN", "starting_structure": "a calculated one from the Alexandria database"}, "ground_state": {"method": "r²SCAN", "program": "dft", "energy_above_hull_meV_per_atom": 78, "magnetic_order": "antiferromagnetic", "kind_of_order_is_decided_in_this_method": false}, "notes_on_the_results": {"notes": ["The free electrons' plasma energy is 3.09 eV (3.6 across c and 1.6 along c). The plasmon is given for light polarised across c, where the crystal conducts best. That polarisation's ε₁ first rises through zero at 3.49 eV, but with an ε₂ of 8.0 that is too damped to count as a plasmon. The lowest zero that is sharp, or has little loss, is the plasmon at 13.50 eV. By axis, the lowest plasmons are: none under 8 eV (a zero at 3.49 eV is too damped) across c and 7.63 eV (a zero at 3.33 eV is too damped) along c.", "For light polarised across c, the ε₂ of the transitions between bands is already over 1 at 0.3 eV, the lowest energy that is looked at, so no onset is given. A clear window, in which it stays under 1 just above the plasmon, is looked for only where the plasmon lies under 5 eV.", "At 633 nm, depending on the polarisation, it reflects 57% across c and 54% along c, a contrast of 3 points.", "The absorption of a small sphere of it in water has no strong, clear peak between 0.5 and 5 eV, but rises to 73 μm² per μm³ by 5 eV. The sphere's plasmon needs ε₁ near −3.5 and a small ε₂.", "From 0.3 eV, the lowest energy that is looked at, to 0.75 eV, ε₁ is negative for one polarisation and positive for another, and that is the widest of several such stretches. But to count as hyperbolic it has to be larger in size than ε₂ in both, and no such range is 0.05 eV wide. Within that stretch it comes nearest at 0.41 eV, where ε is −45 + 87i across c and 36 + 69i along c.", "The remaining notes are on the crystal's structure and ground state.", "The magnetic order is undecided, since the lowest states are too close to rank with confidence."]}, "run_times": {"this_property": ["r²SCAN single point with independent-particle optics (6 atoms, 726 k-points, 363-point k-mesh for the optics, 108 bands, k·p interpolation between the k-points, spin-polarised): 2.8 min on 4 vCPUs (AMD EPYC)."]}}